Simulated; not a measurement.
{"formula": "BOF", "space_group": "Cm", "property": "piezoelectric response", "method": {"name": "r²SCAN+rVV10, from the Berry phases and stresses of strained cells, the Born charges and the vibrations at Γ, at 0 K, with the response to a field in r²SCAN", "program": "dft", "known_error": "In our tests of r²SCAN on three crystals like wurtzite, d₃₃ was 2 to 20% from the measured one, and a soft crystal's coefficients, or those whose electrons' and atoms' parts largely cancel, can be much further off."}, "notes": ["The coefficients are the independent ones of one domain, in Voigt's notation, with x along a and y in the plane of a and b. e is for a held strain, and d for a free crystal. Both change sign in the inverted crystal.", "The remaining notes are on the crystal's structure and ground state.", "The gap in r²SCAN+rVV10 is typically 20 to 30% too narrow, by our tests."], "structure": {"cell": {"a": 7.909, "b": 2.399, "c": 3.489, "beta": 95.72}, "sites": [["B", "2a", 0, 0, 0], ["O", "2a", 0.435, 0, 0.8631], ["F", "2a", 0.1293, 0, 0.2742]], "relaxed_in": "r²SCAN+rVV10", "starting_structure": "a calculated one from the Alexandria database"}, "values": {"largest_longitudinal_e_C_per_m2": null, "largest_longitudinal_d_pC_per_N": null, "largest_shear_d_pC_per_N": null, "size_of_hydrostatic_d_pC_per_N": null, "largest_longitudinal_g_mV_m_per_N": null, "largest_thickness_coupling_k2_percent": null, "largest_shear_thickness_coupling_k2_percent": null, "largest_clamped_film_e31f_C_per_m2": null, "largest_harvesting_figure_GPa": null, "e_C_per_m2": null, "d_pC_per_N": null}, "ground_state": {"method": "r²SCAN+rVV10", "program": "dft", "energy_above_hull_meV_per_atom": 81, "magnetic_order": "none"}, "notes_on_the_results": {"notes": ["No reliable coefficients were found. With the atoms free, the lowest eigenvalue of the elastic constants, which counts a shear's constant twice, is −12.3 GPa, and still −9.1 GPa with the vibrations and strains stiffened by their likely error, so in this method the structure is mechanically unstable. The lowest eigenvalue belongs to a strain in the proportions ε₄ = 0.2, ε₆ = 1, with x along a and y in the plane of a and b. What the strained cells gave in r²SCAN+rVV10 follows. Those numbers are for a cell that is held in this shape, and don't count as results. Elastic constants, with the atoms free and no field: C₁₁ = 21.4, C₁₂ = 2.6, C₁₃ = 15.9, C₂₂ = 552, C₂₃ = 1.1, C₃₃ = 20.8, C₄₄ = 4.9, C₅₅ = 13.1, C₆₆ = −5.7, C₁₅ = −2.3, C₂₅ = 0.5, C₃₅ = 0.0 and C₄₆ = −2.4 GPa. Piezoelectric stress coefficients, with x along a and y in the plane of a and b: e₁₁ = 0.03, e₁₂ = −0.13, e₁₃ = 0.01, e₁₅ = 0.01, e₂₄ = 0.00, e₂₆ = 0.02, e₃₁ = 0.04, e₃₂ = −0.20, e₃₃ = 0.07 and e₃₅ = 0.00 C/m².", "The remaining notes are on the crystal's structure and ground state.", "The crystal lies 81 meV per atom above another structure of this formula, one from our own calculations in space group Pbca, whose strongest bonds, judged by their lengths, form layers."]}, "run_times": {"this_property": ["r²SCAN+rVV10 finite-difference Γ-point phonons with their ground state (3 atoms, 288 k-points): 17 s on 16 vCPUs (Intel Xeon).", "r²SCAN DFPT permittivity and Born charges with their ground state (3 atoms, 288 k-points, further k-points of its own for the field's response): 9 s on 4 vCPUs (Intel Xeon).", "r²SCAN+rVV10 single point with Berry-phase polarisation, 9 runs (3 atoms, 847 k-points): 8 to 15 s each on 4 vCPUs (Intel Xeon), summing to 92 s.", "Together these used 11 vCPU-minutes."]}}